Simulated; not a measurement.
{"material": "amorphous Al₀.₅Si₀.₅N₁.₁₇ on monolayer WSe₂", "family": "amorphous insulators on monolayer channels", "design": {"channel": "WSe2", "host": "Al", "guest": "Si", "share": 0.5, "nitrogen": 1}, "what": "one periodic stack of amorphous Al₀.₅Si₀.₅N₁.₁₇ and monolayer WSe₂, with two interfaces", "formula": "Al37W12H8N89Se24Si37", "method": "A stack is periodic, with one perfect trigonal prismatic sheet of 12 formula units between the two faces of a film of the insulator. The film was melted and quenched alone by the learned potential PET-MAD, with every mass set to 25 u, and four hydrogens on each face, which extra anions balance (two H₂O in an oxide). Restraints kept it within 21 Å, the anions apart, and each hydrogen on an anion near its face. That potential, with D3's dispersion, laid the sheet on the film and set the stack's height. Then r²SCAN+rVV10 relaxed its atoms for up to about eight steps at Γ, and r²SCAN at one other k-point lined up the sheet and the film's middle by the potentials at their atoms. The insulator's edges are medians over 5 cells of the glass alone, which PET-MAD quenched and r²SCAN relaxed. They are from PBE0 with 1/ε∞ of exact exchange, in one snapshot of PET-MAD's zero-point and 300 K vibrations. The sheet is cut from the 2H crystal, as r²SCAN+rVV10 relaxes that. Its edges are the free sheet's in HSE06, each moved as spin–orbit coupling moves r²SCAN's. The code is our DFT code, but for the crystal, the spin–orbit shifts and the glass's ε∞, which are VASP's.", "check_against_measurements": {"summary": "This method failed its check, against 20 barriers for holes by photoemission on MoS₂ and WS₂ of one or more layers. A change of insulator was 1.31 eV off (root mean square), where 0.5 was allowed and predicting no change gives 1.28. The values were 1.0 eV off, and the worst, one each of TiO₂ and ZnO, 2.5 eV. Three changes of channel on silica were 0.95 eV off, against 0.57. Six conduction edges by internal photoemission were from 0.4 eV too low to 1.4 eV too high. These figures are from before hydrogen was tethered to the anions in the melt. The channel's gap, which the barrier for electrons subtracts, is unchecked, as are the density, the permittivity and the bonds.", "properties": {}}, "caveats": ["The barriers rest on the dipoles of the film's faces, which the potential and the assumed amount of hydrogen set, and the standard errors leave that out. The potential feels no long-range field, and nothing keeps a film unpolarised. So a stack's barriers are for the film's middle, between faces whose own can differ by 2 eV. An insulator that is grown on a sheet may meet it quite differently, and its screening of the sheet's gap isn't included.", "A stack has a gap if r²SCAN gives it over 0.3 eV at its one k-point. The others are averaged in, and the mean is unsound if they are the majority.", "By our own rule, a cell is partly crystallised if its cations' strongest Bragg peak is over half a perfect crystal's. Glassy ones have 0.15 to 0.4 of it, and some lie between.", "The hybrid's gaps of these glasses can miss those of real films by about 2 eV either way. Silica's is 9.9 eV against a measured 8.9 (Afanas'ev and Stesmans, 2000).", "The quick quench leaves defects in some films, such as molecules of water, or silicon with under four anions."], "this_stack": {"electron_barrier_ev": 0.855, "hole_barrier_ev": 1.645, "r2scan_gap_at_one_k_point_ev": 1.942}, "mean_of_all_stacks": {"electron_barrier_ev": 1.005, "hole_barrier_ev": 1.495, "percent_with_a_gap": 93.75}, "partly_crystallised": false, "strongest_bragg_peak_of_the_cations": 0.195, "closest_pair_across_without_hydrogen": {"atoms": "Se–N", "angstrom": 2.98}, "hydrogens_on_no_anion": 0, "oxygens_with_two_or_more_hydrogens": 0, "silicons_with_under_four_anions": 3, "quench_ps": 13.8, "structure_from_learned_potential": {"lattice_angstrom": [[11.424, 0.0, 0.0], [-5.712, 9.894, 0.0], [0.0, 0.0, 25.941]], "sites_fractional": [["W", 0.1717, 0.6655, 0.0656], ["Se", 0.8383, 0.3317, 0.9999], ["Se", 0.8373, 0.3304, 0.1274], ["W", 0.3361, 0.998, 0.0642], ["Se", 0.0055, 0.6649, 0.0007], ["Se", 0.0039, 0.6647, 0.1291], ["W", 0.1693, 0.1638, 0.0649], ["Se", 0.8369, 0.8318, 0.0006], ["Se", 0.8381, 0.8313, 0.1291], ["W", 0.3375, 0.4999, 0.0657], ["Se", 0.0029, 0.1631, 0.0008], ["Se", 0.0046, 0.1648, 0.1297], ["W", 0.5058, 0.8325, 0.0652], ["Se", 0.1714, 0.499, 0.001], ["Se", 0.169, 0.497, 0.1292], ["W", 0.5049, 0.335, 0.0643], ["Se", 0.1701, 0.9985, 0.9999], ["Se", 0.1694, 0.9961, 0.1279], ["W", 0.6708, 0.665, 0.065], ["Se", 0.3357, 0.3337, 0.0021], ["Se", 0.3373, 0.3312, 0.1289], ["W", 0.8374, 0.9983, 0.0653], ["Se", 0.5041, 0.6652, 0.0011], ["Se", 0.5049, 0.6658, 0.1297], ["W", 0.6713, 0.1648, 0.064], ["Se", 0.3381, 0.8311, 0.0008], ["Se", 0.3417, 0.8355, 0.1293], ["W", 0.8376, 0.4983, 0.0643], ["Se", 0.5039, 0.1658, 0.0009], ["Se", 0.5033, 0.1681, 0.1266], ["W", 0.0037, 0.8309, 0.0642], ["Se", 0.6714, 0.4999, 0.9998], ["Se", 0.6717, 0.4985, 0.129], ["W", 0.0041, 0.3303, 0.0644], ["Se", 0.6715, 0.9977, 0.0004], ["Se", 0.6713, 0.9999, 0.1294], ["Si", 0.2489, 0.3258, 0.5975], ["N", 0.1523, 0.7994, 0.6685], ["N", 0.9115, 0.0488, 0.5043], ["Al", 0.0329, 0.3825, 0.553], ["N", 0.2043, 0.625, 0.6366], ["N", 0.9243, 0.2943, 0.6104], ["Si", 0.9983, 0.2783, 0.6659], ["Si", 0.7636, 0.7389, 0.6806], ["Si", 0.1806, 0.3322, 0.8399], ["N", 0.7107, 0.2288, 0.3158], ["N", 0.4713, 0.7587, 0.7826], ["N", 0.2294, 0.0999, 0.2377], ["N", 0.3367, 0.0799, 0.3242], ["N", 0.1769, 0.3334, 0.5392], ["Al", 0.1337, 0.0355, 0.781], ["N", 0.3372, 0.9104, 0.8056], ["N", 0.3369, 0.3662, 0.3682], ["Si", 0.0409, 0.8088, 0.5488], ["Al", 0.3849, 0.5747, 0.7897], ["N", 0.5193, 0.8819, 0.2789], ["Al", 0.9897, 0.3521, 0.4286], ["Si", 0.5224, 0.0357, 0.6948], ["N", 0.1596, 0.252, 0.8944], ["N", 0.0924, 0.5542, 0.4251], ["Si", 0.4194, 0.5345, 0.3839], ["Si", 0.692, 0.5472, 0.3627], ["N", 0.8412, 0.9399, 0.3663], ["N", 0.4401, 0.1248, 0.5431], ["Si", 0.8232, 0.8788, 0.5038], ["Al", 0.5602, 0.542, 0.5922], ["N", 0.4971, 0.9239, 0.48], ["N", 0.0717, 0.3795, 0.3276], ["Si", 0.0509, 0.6452, 0.6341], ["Al", 0.682, 0.796, 0.3947], ["Al", 0.5007, 0.9861, 0.5482], ["N", 0.9137, 0.1024, 0.6787], ["Al", 0.5048, 0.7562, 0.4827], ["Al", 0.4773, 0.1175, 0.4669], ["Si", 0.2981, 0.8043, 0.6492], ["Al", 0.4089, 0.1587, 0.2524], ["N", 0.0589, 0.2331, 0.4282], ["N", 0.8437, 0.7175, 0.8363], ["N", 0.1848, 0.0165, 0.8501], ["N", 0.0038, 0.3832, 0.7147], ["Al", 0.8944, 0.0549, 0.3113], ["N", 0.695, 0.3268, 0.6012], ["Si", 0.8888, 0.438, 0.7277], ["N", 0.8638, 0.6464, 0.3874], ["N", 0.9244, 0.8678, 0.6674], ["Si", 0.3401, 0.4327, 0.6782], ["N", 0.4861, 0.4912, 0.8008], ["N", 0.4812, 0.2373, 0.7887], ["N", 0.5549, 0.1346, 0.8642], ["Si", 0.2391, 0.1733, 0.8683], ["N", 0.3681, 0.5909, 0.441], ["N", 0.5576, 0.8512, 0.3848], ["Si", 0.4761, 0.0664, 0.8085], ["N", 0.7185, 0.366, 0.7147], ["Al", 0.7427, 0.4658, 0.6536], ["Al", 0.6573, 0.0639, 0.2773], ["N", 0.5295, 0.3284, 0.2719], ["N", 0.2559, 0.3851, 0.2577], ["N", 0.065, 0.6669, 0.8609], ["Al", 0.0153, 0.9598, 0.3607], ["Al", 0.1753, 0.7174, 0.2885], ["N", 0.1076, 0.8017, 0.4889], ["Si", 0.3547, 0.8015, 0.7665], ["N", 0.2092, 0.4826, 0.8218], ["Si", 0.8041, 0.38, 0.4718], ["N", 0.2098, 0.6022, 0.2533], ["N", 0.5439, 0.1132, 0.2363], ["Al", 0.4207, 0.9283, 0.2372], ["N", 0.9512, 0.9819, 0.7692], ["N", 0.314, 0.024, 0.4307], ["N", 0.6685, 0.8307, 0.6772], ["Al", 0.9307, 0.7345, 0.4509], ["N", 0.6677, 0.0866, 0.6594], ["Si", 0.5731, 0.2371, 0.7352], ["Si", 0.7458, 0.2072, 0.606], ["N", 0.0626, 0.8337, 0.7732], ["Si", 0.3235, 0.1786, 0.674], ["Al", 0.5776, 0.3025, 0.8544], ["N", 0.0213, 0.9252, 0.4286], ["Si", 0.8981, 0.8114, 0.7812], ["N", 0.1519, 0.9401, 0.5841], ["N", 0.3598, 0.5634, 0.7139], ["N", 0.7627, 0.6148, 0.3024], ["Si", 0.4481, 0.7972, 0.334], ["N", 0.0382, 0.8653, 0.3089], ["N", 0.5918, 0.6122, 0.3798], ["N", 0.8792, 0.7767, 0.5252], ["N", 0.9764, 0.6561, 0.5803], ["N", 0.7595, 0.6954, 0.7442], ["Si", 0.6557, 0.2902, 0.2635], ["N", 0.4142, 0.2695, 0.8926], ["N", 0.7588, 0.0919, 0.4355], ["N", 0.1964, 0.6666, 0.7525], ["N", 0.6845, 0.8018, 0.4688], ["N", 0.6416, 0.2735, 0.4877], ["Al", 0.8, 0.5841, 0.5436], ["Al", 0.2907, 0.5126, 0.5049], ["Si", 0.8826, 0.5888, 0.8367], ["Si", 0.2178, 0.4896, 0.2932], ["N", 0.9336, 0.5651, 0.6805], ["N", 0.7196, 0.4637, 0.8455], ["N", 0.4514, 0.1388, 0.6848], ["Al", 0.0707, 0.6187, 0.4898], ["Si", 0.9837, 0.0112, 0.7051], ["N", 0.3144, 0.8202, 0.3587], ["N", 0.6852, 0.0879, 0.5593], ["Al", 0.1732, 0.2054, 0.2648], ["N", 0.1638, 0.066, 0.7004], ["Al", 0.106, 0.5636, 0.8115], ["Al", 0.4427, 0.2988, 0.3389], ["N", 0.5802, 0.0939, 0.756], ["N", 0.2906, 0.2008, 0.6086], ["N", 0.5439, 0.0988, 0.3965], ["N", 0.8372, 0.1267, 0.2659], ["Al", 0.899, 0.3081, 0.2871], ["N", 0.4273, 0.6542, 0.5438], ["N", 0.0139, 0.613, 0.3179], ["N", 0.3492, 0.6097, 0.34], ["N", 0.8779, 0.5495, 0.4858], ["Al", 0.1823, 0.5345, 0.7029], ["N", 0.1653, 0.5664, 0.5339], ["Al", 0.5076, 0.749, 0.7137], ["Si", 0.1676, 0.9692, 0.461], ["Si", 0.368, 0.9966, 0.3738], ["Al", 0.0974, 0.9184, 0.6511], ["N", 0.0772, 0.1268, 0.3238], ["Si", 0.3035, 0.6735, 0.5737], ["N", 0.915, 0.3259, 0.4975], ["N", 0.6108, 0.4638, 0.5438], ["N", 0.6087, 0.3733, 0.3744], ["Si", 0.7472, 0.9983, 0.6692], ["N", 0.3871, 0.3294, 0.7085], ["Al", 0.1624, 0.8535, 0.8329], ["N", 0.8185, 0.3821, 0.2428], ["Si", 0.5915, 0.303, 0.5472], ["Al", 0.7965, 0.1321, 0.504], ["Si", 0.9281, 0.6968, 0.3206], ["Si", 0.2751, 0.0914, 0.5592], ["N", 0.4174, 0.8608, 0.6984], ["Al", 0.0592, 0.7053, 0.7324], ["Si", 0.4021, 0.3332, 0.7754], ["Al", 0.2648, 0.6513, 0.3994], ["N", 0.3691, 0.844, 0.5895], ["N", 0.9406, 0.5304, 0.7836], ["N", 0.1996, 0.099, 0.5033], ["Si", 0.6732, 0.2649, 0.3748], ["Si", 0.5956, 0.9885, 0.4238], ["Al", 0.9561, 0.5397, 0.381], ["Al", 0.8951, 0.0583, 0.4254], ["Al", 0.6753, 0.5851, 0.805], ["N", 0.1679, 0.3361, 0.6547], ["N", 0.2416, 0.2434, 0.8025], ["N", 0.8317, 0.3611, 0.4053], ["N", 0.3939, 0.4673, 0.6168], ["Al", 0.1478, 0.2809, 0.3649], ["N", 0.246, 0.8712, 0.2505], ["N", 0.6987, 0.6022, 0.6392], ["Si", 0.193, 0.9691, 0.2801], ["Al", 0.0985, 0.1795, 0.4941], ["H", 0.2688, 0.6267, 0.2216], ["H", 0.8589, 0.4605, 0.2181], ["H", 0.7179, 0.5825, 0.2678], ["H", 0.3392, 0.4275, 0.2349], ["H", 0.421, 0.2177, 0.9237], ["H", 0.0782, 0.6629, 0.8996], ["H", 0.4217, 0.3552, 0.9078], ["H", 0.5905, 0.0903, 0.8882]]}, "structure_after_r2scan": {"lattice_angstrom": [[11.424, 0.0, 0.0], [-5.712, 9.894, 0.0], [0.0, 0.0, 25.941]], "sites_fractional": [["W", 0.1734, 0.6612, 0.0654], ["Se", 0.84, 0.3275, 0.999], ["Se", 0.8392, 0.3257, 0.1275], ["W", 0.3378, 0.9947, 0.0642], ["Se", 0.0072, 0.6608, 0.0005], ["Se", 0.0048, 0.6606, 0.1289], ["W", 0.1714, 0.1597, 0.0646], ["Se", 0.839, 0.8284, 0.9998], ["Se", 0.8399, 0.8277, 0.1291], ["W", 0.339, 0.4969, 0.0651], ["Se", 0.005, 0.1594, 0.0001], ["Se", 0.0066, 0.1614, 0.1294], ["W", 0.5082, 0.8292, 0.0646], ["Se", 0.1731, 0.4961, 1.0], ["Se", 0.1709, 0.4929, 0.1292], ["W", 0.5065, 0.3311, 0.0636], ["Se", 0.1722, 0.9947, 0.9992], ["Se", 0.1707, 0.9922, 0.1284], ["W", 0.6732, 0.6615, 0.0644], ["Se", 0.3367, 0.3303, 0.0017], ["Se", 0.3394, 0.3284, 0.1288], ["W", 0.8393, 0.9945, 0.0649], ["Se", 0.5063, 0.6618, 0.0002], ["Se", 0.5073, 0.6622, 0.1294], ["W", 0.6731, 0.1609, 0.0636], ["Se", 0.3397, 0.8277, 0.0007], ["Se", 0.3441, 0.8315, 0.1297], ["W", 0.8389, 0.4934, 0.0639], ["Se", 0.5053, 0.1614, 0.0001], ["Se", 0.5059, 0.165, 0.1265], ["W", 0.0057, 0.8277, 0.0639], ["Se", 0.6736, 0.4962, 0.9992], ["Se", 0.6732, 0.4946, 0.1287], ["W", 0.0067, 0.3274, 0.0638], ["Se", 0.6736, 0.9941, 0.9996], ["Se", 0.6737, 0.9964, 0.1292], ["Si", 0.2472, 0.3255, 0.598], ["N", 0.151, 0.7995, 0.6687], ["N", 0.9112, 0.0497, 0.5041], ["Al", 0.0336, 0.3836, 0.5531], ["N", 0.2046, 0.6266, 0.6365], ["N", 0.9235, 0.2961, 0.6104], ["Si", 0.9965, 0.2796, 0.6661], ["Si", 0.7613, 0.7408, 0.6803], ["Si", 0.1812, 0.3339, 0.8407], ["N", 0.71, 0.2257, 0.316], ["N", 0.4694, 0.7595, 0.7825], ["N", 0.2297, 0.1002, 0.2374], ["N", 0.3371, 0.0809, 0.324], ["N", 0.1757, 0.3333, 0.5395], ["Al", 0.1313, 0.0349, 0.7811], ["N", 0.3367, 0.9125, 0.8057], ["N", 0.3378, 0.3654, 0.3698], ["Si", 0.042, 0.8088, 0.5489], ["Al", 0.3837, 0.5758, 0.7901], ["N", 0.5198, 0.8823, 0.2788], ["Al", 0.9913, 0.3535, 0.4287], ["Si", 0.5214, 0.0371, 0.6946], ["N", 0.1591, 0.2525, 0.895], ["N", 0.0937, 0.5548, 0.425], ["Si", 0.4205, 0.5341, 0.3846], ["Si", 0.693, 0.5475, 0.3627], ["N", 0.8418, 0.942, 0.3663], ["N", 0.4396, 0.1273, 0.5421], ["Si", 0.8287, 0.8803, 0.5018], ["Al", 0.5551, 0.5521, 0.5891], ["N", 0.4956, 0.9152, 0.4806], ["N", 0.0724, 0.3792, 0.3276], ["Si", 0.05, 0.6457, 0.6345], ["Al", 0.6825, 0.7971, 0.394], ["Al", 0.5008, 0.9863, 0.5469], ["N", 0.9119, 0.1039, 0.6786], ["Al", 0.5084, 0.7532, 0.4833], ["Al", 0.4763, 0.1283, 0.4656], ["Si", 0.2974, 0.8051, 0.649], ["Al", 0.4092, 0.1607, 0.2518], ["N", 0.058, 0.2331, 0.4282], ["N", 0.8408, 0.7192, 0.836], ["N", 0.1809, 0.016, 0.8504], ["N", 0.0019, 0.385, 0.7148], ["Al", 0.8955, 0.0535, 0.3102], ["N", 0.6937, 0.3292, 0.6012], ["Si", 0.8856, 0.4395, 0.7275], ["N", 0.8645, 0.6464, 0.3875], ["N", 0.9228, 0.8699, 0.6671], ["Si", 0.3384, 0.4331, 0.6785], ["N", 0.4841, 0.4919, 0.8012], ["N", 0.4801, 0.2385, 0.7891], ["N", 0.5573, 0.137, 0.8636], ["Si", 0.2377, 0.173, 0.8683], ["N", 0.3699, 0.591, 0.442], ["N", 0.559, 0.8533, 0.3846], ["Si", 0.4767, 0.068, 0.8085], ["N", 0.7154, 0.3685, 0.7143], ["Al", 0.7392, 0.469, 0.653], ["Al", 0.6589, 0.0637, 0.2763], ["N", 0.5301, 0.3289, 0.2722], ["N", 0.2592, 0.386, 0.2588], ["N", 0.0617, 0.6673, 0.861], ["Al", 0.0158, 0.9611, 0.3616], ["Al", 0.1769, 0.7184, 0.289], ["N", 0.1088, 0.8023, 0.4891], ["Si", 0.3533, 0.8032, 0.7667], ["N", 0.2067, 0.4825, 0.8216], ["Si", 0.8052, 0.3824, 0.4719], ["N", 0.2104, 0.6019, 0.2542], ["N", 0.5437, 0.1138, 0.2363], ["Al", 0.4201, 0.9292, 0.2379], ["N", 0.9494, 0.9832, 0.7691], ["N", 0.3123, 0.0254, 0.4306], ["N", 0.6664, 0.8322, 0.6773], ["Al", 0.9294, 0.732, 0.4515], ["N", 0.666, 0.0882, 0.6589], ["Si", 0.5708, 0.2389, 0.7351], ["Si", 0.7449, 0.2095, 0.6057], ["N", 0.0608, 0.8345, 0.7733], ["Si", 0.3214, 0.1791, 0.6743], ["Al", 0.5776, 0.3041, 0.8547], ["N", 0.018, 0.9225, 0.4296], ["Si", 0.8962, 0.8129, 0.781], ["N", 0.1529, 0.9399, 0.5845], ["N", 0.3578, 0.5639, 0.7143], ["N", 0.7637, 0.6161, 0.3024], ["Si", 0.4493, 0.7984, 0.3341], ["N", 0.0381, 0.8678, 0.3093], ["N", 0.5926, 0.6126, 0.3796], ["N", 0.8808, 0.7781, 0.5261], ["N", 0.9765, 0.6567, 0.5807], ["N", 0.758, 0.6961, 0.7438], ["Si", 0.6561, 0.2896, 0.2637], ["N", 0.4126, 0.2682, 0.8926], ["N", 0.7561, 0.092, 0.4362], ["N", 0.195, 0.6681, 0.7528], ["N", 0.6879, 0.7995, 0.468], ["N", 0.6416, 0.2787, 0.4875], ["Al", 0.7999, 0.586, 0.5441], ["Al", 0.292, 0.511, 0.5055], ["Si", 0.8806, 0.5909, 0.8366], ["Si", 0.2194, 0.49, 0.2937], ["N", 0.9314, 0.5665, 0.6804], ["N", 0.7179, 0.4662, 0.8454], ["N", 0.4491, 0.1394, 0.6849], ["Al", 0.0735, 0.6202, 0.4895], ["Si", 0.9818, 0.0125, 0.7051], ["N", 0.3149, 0.821, 0.3587], ["N", 0.6849, 0.0904, 0.5589], ["Al", 0.1738, 0.2058, 0.2646], ["N", 0.1618, 0.0659, 0.7006], ["Al", 0.1039, 0.5645, 0.8117], ["Al", 0.4446, 0.3004, 0.339], ["N", 0.5792, 0.0959, 0.7554], ["N", 0.2881, 0.1998, 0.6088], ["N", 0.5426, 0.1001, 0.398], ["N", 0.8392, 0.1258, 0.2648], ["Al", 0.9001, 0.3071, 0.2867], ["N", 0.4327, 0.6501, 0.546], ["N", 0.0151, 0.6153, 0.3179], ["N", 0.3504, 0.6102, 0.3409], ["N", 0.8795, 0.5514, 0.4864], ["Al", 0.181, 0.5356, 0.7034], ["N", 0.1699, 0.5687, 0.5337], ["Al", 0.5057, 0.7497, 0.7138], ["Si", 0.1659, 0.9685, 0.4612], ["Si", 0.3675, 0.9975, 0.3736], ["Al", 0.0959, 0.9187, 0.6512], ["N", 0.0779, 0.1273, 0.3241], ["Si", 0.3069, 0.6737, 0.5743], ["N", 0.9151, 0.3271, 0.4977], ["N", 0.6102, 0.4679, 0.5439], ["N", 0.6109, 0.3737, 0.3741], ["Si", 0.7454, 1.0, 0.6687], ["N", 0.3845, 0.3294, 0.7091], ["Al", 0.1613, 0.8545, 0.833], ["N", 0.8191, 0.3821, 0.2436], ["Si", 0.5912, 0.3072, 0.5472], ["Al", 0.7972, 0.133, 0.5043], ["Si", 0.9289, 0.6986, 0.3207], ["Si", 0.274, 0.0918, 0.5591], ["N", 0.416, 0.862, 0.6988], ["Al", 0.0569, 0.7052, 0.7328], ["Si", 0.4007, 0.3339, 0.7759], ["Al", 0.2673, 0.6526, 0.3998], ["N", 0.372, 0.844, 0.5897], ["N", 0.9391, 0.5327, 0.7834], ["N", 0.1976, 0.0986, 0.5035], ["Si", 0.6749, 0.2649, 0.3748], ["Si", 0.5928, 0.987, 0.4249], ["Al", 0.9578, 0.5401, 0.3803], ["Al", 0.8927, 0.0606, 0.4246], ["Al", 0.673, 0.5868, 0.8052], ["N", 0.1656, 0.336, 0.655], ["N", 0.2396, 0.2434, 0.8028], ["N", 0.8333, 0.3628, 0.4056], ["N", 0.3918, 0.4656, 0.6174], ["Al", 0.1487, 0.2815, 0.3649], ["N", 0.2448, 0.8705, 0.2505], ["N", 0.6953, 0.606, 0.6379], ["Si", 0.1932, 0.9693, 0.28], ["Al", 0.0975, 0.1798, 0.494], ["H", 0.2658, 0.6246, 0.2216], ["H", 0.8589, 0.4595, 0.2183], ["H", 0.7184, 0.5828, 0.2679], ["H", 0.3453, 0.4293, 0.2375], ["H", 0.4184, 0.2136, 0.9229], ["H", 0.0754, 0.6648, 0.8998], ["H", 0.4203, 0.3534, 0.9086], ["H", 0.5885, 0.0904, 0.8884]]}, "definitions": "The barrier for holes is the channel's valence edge less the insulator's, and that for electrons is the insulator's conduction edge less the channel's. By our own rule, the glass's valence edge passes over one filled level for every 20 anions, which in oxides usually puts it 0.2 to 0.7 eV under the highest, and with nitrogen can put it further. Its conduction edge passes over up to as many empty levels that are spread over fewer than ten atoms.", "run_times": ["r²SCAN and HSE06 on the channel in our DFT code, 2 runs (3 to 12 atoms): 24 to 45 s each on 16 vCPUs (AMD EPYC, Intel Xeon).", "melt, quench and vibrations of the glass with PET-MAD, 6 runs (130 atoms): 1,259 to 3,785 s each on 4 vCPUs (AMD EPYC, Intel Xeon).", "r²SCAN relaxation of the glass in our DFT code, 5 runs (130 atoms): 117 to 394 s each on 16 vCPUs (AMD EPYC, Intel Xeon).", "levels of the glass in our DFT code, once with HSE06 and twice with dielectric-dependent PBE0, 5 runs (130 atoms): 137 to 277 s each on 16 vCPUs (AMD EPYC, Intel Xeon).", "r²SCAN relaxation of the glass in our DFT code, with no result: 255 s on 16 vCPUs (Intel Xeon).", "melt and quench of the film with PET-MAD, 16 runs (171 atoms): 2,177 to 3,302 s each on 4 vCPUs (AMD EPYC).", "relaxation of the sheet on the film with PET-MAD and D3, 16 runs (207 atoms): 359 to 943 s each on 4 vCPUs (AMD EPYC).", "r²SCAN+rVV10 relaxation of the stack in our DFT code, 16 runs (207 atoms): 64 to 144 s each on 16 vCPUs (AMD EPYC, Intel Xeon)."]}